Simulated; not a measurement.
{"formula": "KAgSe", "space_group": "P4/nmm", "property": "surface energy and band edges", "of": {"face": "(0 0 1)", "termination": "K, with Se at 0.92 Å beneath it as cut"}, "method": {"name": "r²SCAN+rVV10 on a slab, with HSE06 for the band edges that are marked so", "program": "dft", "known_error": "In our tests on ten faces, ionisation energies were on average 0.4 eV off in HSE06 and 0.8 in r²SCAN, and up to 1.1 and 1.7 too low (MgO), and seven faces' affinities 0.3 and 0.4 eV off on average, and up to 0.9 and 1.2; the surface energy is untested."}, "notes": ["The cut breaks 10.0 K–Se (3.37 Å) bonds per nm², for the two new faces together.", "The slab is bare and stoichiometric. A learned potential (PET-OMat) chose its cut and starting positions, from which r²SCAN+rVV10 relaxed it, with its middle held. A reconstruction may have been missed.", "The remaining notes are on the crystal's structure and ground state.", "A real form can lie above another if it is made at high pressure or temperature. DFT can also misrank two forms, as r²SCAN puts rutile above anatase, and hcp Co above bcc.", "r²SCAN+rVV10 puts Cu's and Ag's filled d levels too high, so such a compound's gap is typically 0.6 to 1.1 eV too narrow, and can close."], "caution": "The crystal's structure or ground state is in some doubt; see the notes after the results.", "structure": {"origin_choice": 2, "cell": {"a": 4.463, "c": 7.643}, "sites": [["K", "2c", 0.25, 0.25, 0.34], ["Ag", "2a", 0.75, 0.25, 0], ["Se", "2c", 0.25, 0.25, 0.7808]], "relaxed_in": "r²SCAN+rVV10", "starting_structure": "a measured one from the Crystallography Open Database", "slab": {"atoms": 18, "thickness_A": 22.9, "surface_cell": {"a": 4.46, "b": 4.46, "gamma": 90.0}}}, "values": {"surface_energy_J_per_m2": 0.25, "ionisation_energy_eV": 2.4, "electron_affinity_eV": 1.49, "ionisation_energy_hse06_eV": 2.69, "electron_affinity_hse06_eV": 1.25, "gap_at_face_eV": 0.91, "tensile_surface_stress_averaged_over_directions_N_per_m": 0.3, "outer_atoms_move_out_from_slab_middle_A": {"K": -0.01}}, "ground_state": {"method": "r²SCAN+rVV10", "program": "dft", "energy_above_hull_meV_per_atom": 8, "magnetic_order": "none"}, "notes_on_the_results": {"notes": ["The remaining notes are on the crystal's structure and ground state.", "The crystal lies 8 meV per atom above another structure of this formula, one built by analogy with a form of KCuSe, in space group P6_3/mmc."]}, "run_times": {"this_property": ["The learned potential PET-OMat, first guess at the structure, which DFT may not use (6 atoms): 11 s on 4 vCPUs (Intel Xeon).", "The learned potential PET-OMat, screening and relaxations of candidate slabs, 3 runs (at most 128 atoms): from 57 s (1 face) to 4.0 min (12 faces) on 16 vCPUs, summing to 6.8 min.", "r²SCAN+rVV10 relaxation in a fixed cell (12 atoms, 25 k-points, cell with vacuum, 4 steps): 17 s on 4 vCPUs (AMD EPYC).", "r²SCAN+rVV10 relaxation in a fixed cell, 7 runs (cell with vacuum): from 10 s (18 atoms, 25 k-points, 2 steps) to 95 s (84 atoms, 6 k-points, 6 steps) on 16 vCPUs (AMD EPYC), summing to 5.3 min.", "r²SCAN+rVV10 single point, 8 runs: from 9 s (6 atoms, 245 k-points) to 27 s (12 atoms, 132 k-points) on 4 vCPUs (AMD EPYC), summing to 2.4 min.", "r²SCAN+rVV10 single point, 8 runs (cell with vacuum): from 10 s (18 atoms, 28 k-points) to 85 s (84 atoms, 12 k-points) on 16 vCPUs (AMD EPYC), summing to 5.2 min.", "r²SCAN+rVV10 single point with band energies, 4 runs (cell with vacuum): from 17 s (18 atoms, 49 k-points, bands at 23 k-points) to 3.9 min (84 atoms, 12 k-points, bands at 17 k-points) on 16 vCPUs (AMD EPYC), summing to 8.2 min.", "r²SCAN+rVV10 single point with band energies, 2 runs (6 atoms, bands at 1 k-point): 8 s (108 k-points) and 8 s (128 k-points) on 4 vCPUs (AMD EPYC).", "HSE06 single point, 5 runs: from 8 s (6 atoms, 108 k-points) to 6.6 min (60 atoms, 6 k-points, cell with vacuum) on 16 vCPUs (AMD EPYC), summing to 10 min.", "Together these used 9.7 vCPU-hours.", "These runs were for 4 cuts of its faces together."]}}